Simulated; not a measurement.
{"formula": "La3SnO6", "space_group": "R-3", "property": "electronic permittivity and Born charges", "method": {"name": "HSE06 perturbation theory, with the ions held, on the structure from r²SCAN", "program": "dft", "known_error": "In our tests of HSE06 on 19 crystals without moments, the electronic permittivity was typically 2% from the measured one, and at worst 35% too low."}, "notes": ["The indices and the reflectance, at normal incidence, hold well below the gap and above the vibrations, and the polarisability is by Clausius and Mossotti's relation. A single permittivity is a mean over directions, and the single index and the reflectance follow from the mean electronic permittivity. The principal indices are listed lowest first, and the birefringence is their spread.", "Tensors have x along a and y in the plane of a and b, and a Born tensor is that of the atom at its site's listed position, with a row for each direction of the field. An element's sites are numbered in the structure's order.", "The values leave out spin–orbit coupling.", "The remaining notes are on the crystal's structure and ground state.", "The gap in r²SCAN is typically 20 to 30% too narrow, by our tests."], "caution": "Some of these results are doubtful; see the notes after them.", "values": {"electronic_permittivity": 4.03, "refractive_index": 2.01, "principal_refractive_indices": [1.981, 2.019, 2.019], "birefringence": 0.038, "reflectance_below_the_gap": 0.112, "electronic_polarisability_Å3_per_formula_unit": 21.0, "electronic_permittivity_tensor": [[4.08, 0, 0], [0, 4.08, 0], [0, 0, 3.92]], "born_charges_e": [{"site": "La", "mean": 3.95, "tensor": [[3.87, 0.14, 0.13], [0.2, 3.93, -0.14], [0.03, -0.08, 4.04]]}, {"site": "Sn1", "mean": 4.09, "tensor": [[3.9, 0, 0], [0, 3.9, 0], [0, 0, 4.47]]}, {"site": "Sn2", "mean": 3.36, "tensor": [[4.24, 0.04, 0], [-0.04, 4.24, 0], [0, 0, 1.6]]}, {"site": "O1", "mean": -2.46, "tensor": [[-2.73, 0.04, -0.2], [0.05, -2.67, 0.4], [-0.1, 0.31, -1.96]]}, {"site": "O2", "mean": -2.73, "tensor": [[-2.49, 0.1, 0.12], [0.05, -2.62, 0.42], [0.12, 0.51, -3.08]]}]}, "structure": {"cell": {"a": 10.299, "c": 11.44}, "sites": [["La", "18f", 0.0394, 0.2662, 0.203], ["Sn", "3a", 0, 0, 0], ["Sn", "3b", 0, 0, 0.5], ["O", "18f", 0.0274, 0.1756, 0.8899], ["O", "18f", 0.0363, 0.2359, 0.4068]], "relaxed_in": "r²SCAN", "starting_structure": "a calculated one from the Alexandria database"}, "ground_state": {"method": "r²SCAN", "program": "dft", "energy_above_hull_meV_per_atom": 104, "magnetic_order": "none"}, "notes_on_the_results": {"notes": ["The structure's stability wasn't tested in HSE06. In r²SCAN a vibration at Γ is imaginary, at 114i cm⁻¹."]}, "run_times": {"this_property": ["HSE06 single point (20 atoms, 3×3×3 k-mesh): 24 s on 16 vCPUs (AMD EPYC).", "HSE06 DFPT permittivity and Born charges with their ground state (20 atoms, 3×3×3 k-mesh): 7.7 min on 32 vCPUs (AMD EPYC).", "Together these used 4.2 vCPU-hours."]}}